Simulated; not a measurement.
{"formula": "CaYZn2", "space_group": "P4/mmm", "property": "relaxed structure and formation energy", "method": {"name": "r²SCAN", "program": "dft", "known_error": "On alloys and other crystals with few anions or none in our tests, it missed measured formation enthalpies by 0.05 eV per atom and volumes by 1.5% on average. Its competing phases and elements may have used any of our builds. Put on one zero, their energies agreed within 0.13 meV per atom in nine of ten, but about one magnetic run in fifty ended in another state."}, "notes": ["A learned potential took the relaxation's first steps, and DFT finished it. No distortion of lower symmetry was looked for, except any that an order of spins or orbitals brings, so the crystal may be unstable against one.", "The hull is built from a list of measured and predicted phases of these elements, in the same method. Most of those were relaxed by a learned potential and then loosely by DFT, which in a few left the potential's cell as it was.", "In our tests the cohesive energies of 22 transition metals missed by 0.4 eV per atom on average, and a compound carries its elements' errors in proportion.", "The states at the Fermi level are averaged over about 0.1 eV.", "The formation energy is relative to fcc Ca, hcp Y (ferromagnetic in r²SCAN, unlike the real metal; the moments lower that metal by about 40 meV per Y atom) and hcp Zn."], "values": {"formation_energy_eV_per_atom": -0.324, "energy_above_hull_meV_per_atom": 15, "cohesive_energy_eV_per_atom": 2.61, "band_gap_eV": 0.0, "states_at_fermi_level_per_eV_per_atom": 0.48, "unenhanced_sommerfeld_coefficient_mJ_per_K2_per_mol_of_atoms": 1.12, "density_g_per_cm3": 4.64, "volume_Å3_per_atom": 23.24, "magnetic_order": "none", "dimensions_of_bonding": 3, "is_polar": false, "nearest_neighbours_Å": {"Ca–Zn": 3.11, "Y–Zn": 3.11}, "neighbours": {"Ca": "8 Zn at 3.11 Å, 2 Ca at 3.56 Å and 4 Y at 3.61 Å", "Y": "8 Zn at 3.11 Å, 2 Y at 3.56 Å and 4 Ca at 3.61 Å", "Zn": "4 Ca at 3.11 Å and 4 Y at 3.11 Å"}, "shortest_distances_of_other_pairs_Å": {"Zn–Zn": 3.56}, "lowest_mixture_of_other_formulas": [{"formula": "YZn2", "space_group": "Imma", "share_of_atoms": 0.75, "formation_energy_eV_per_atom": -0.453, "structure_is_by_analogy": true}, {"formula": "Ca", "share_of_atoms": 0.25}], "energy_above_that_mixture_meV_per_atom": 15}, "structure": {"cell": {"a": 5.106, "c": 3.565}, "sites": [["Ca", "1a", 0, 0, 0], ["Y", "1c", 0.5, 0.5, 0], ["Zn", "2e", 0, 0.5, 0.5]], "relaxed_in": "r²SCAN", "before_relaxation": {"source": "a calculated one from the Alexandria database", "space_group": "P4/mmm", "cell": {"a": 5.122, "c": 3.61}, "sites": [["Ca", "1a", 0, 0, 0], ["Y", "1c", 0.5, 0.5, 0], ["Zn", "2e", 0, 0.5, 0.5]]}}, "notes_on_the_results": {"notes": ["Another structure of this formula, one from the Materials Project in space group Fm-3m, lies 14 meV per atom above the crystal.", "No lower state came from starting with parallel or opposed spins."]}, "run_times": {"relaxation_and_ground_state": ["The learned potential PET-MAD, first guess at the structure, which DFT may not use (4 atoms): 10 s on 4 vCPUs (Intel Xeon).", "r²SCAN single point, 11 runs: from 5 s (4 atoms, 384 k-points, light settings) to 13 s (8 atoms, 180 k-points, spin-polarised, light settings) on 4 vCPUs (AMD EPYC), summing to 87 s.", "r²SCAN relaxation (4 atoms, 384 k-points, 4 steps): 8 s on 4 vCPUs (AMD EPYC).", "r²SCAN relaxation (4 atoms, 2,106 k-points, 5 steps): 10 s on 16 vCPUs (AMD EPYC).", "r²SCAN single point with band energies (4 atoms, 448 k-points, bands at 228 k-points): 7 s on 4 vCPUs (AMD EPYC).", "Together these used 10 vCPU-minutes."]}}